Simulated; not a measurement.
{"series": "On ScF₃(100) at its fivefold site, a compound of Al hands one Cl to one Sc atom, and leaves with one of the surface's halogen atoms", "what_changes": "the ligands that stay", "about": "These values are gathered from the members' own records, and the series may have further members that aren't given here. A pair of members is compared in the methods that have both. The methods disagree on it if two put it in opposite orders, each by more than any stated margin, and it's otherwise too close to tell if one is within that margin. Signs are counted likewise. A percentage is null where the mean size is within the margin. Agreement between methods doesn't show that they're right.", "quantities": [{"quantity": "the largest rise on the whole way from the reactants to the products, any desorption included, in eV", "methods_and_checks": ["A model of a step in thermal atomic layer etching. Materials and reagents are varied systematically, so this pair needn't be a known or workable etch. A star marks what is bound to the surface. Each gas is the one written molecule, though some would condense or form dimers, as those of Al and Ga do strongly. Plane-wave PAW DFT on slabs in the DFT code, with no zero-point terms. A learned potential proposed the structures, r²SCAN+rVV10 converged them, and any other method is a single point on those. This sort missed our check against the temperatures at which chlorosilanes begin to exchange Cl for F on fluoride powders, which tests only an order. Over 14 cases, the path's highest point over the free reagent in r²SCAN+rVV10 put 16 of 22 like pairs (73%) in the measured order, where the mark was 75% and chance gives 50%. No other reagent or sort of surface was tested. Si(CH₃)₄, which doesn't react, lay above SiCl₄ on 5 of the 5 fluorides that have both values, where the mark was 5 of 6. No single step's measured barrier was found. RPBE has no dispersion term, so can put a state that dispersion binds, as it does a large adsorbed molecule, far too high. The methods' agreement is therefore also counted without it. A search with twice the effort and another seed led DFT to a highest saddle or a product over 0.1 eV lower in 8 of 28 repeated cases (by up to 1.19 eV), and to another sort of outcome in 3. On bare oxides alone, it found a lower one in 4 of 7. "], "members": [{"member": "AlCl(CH₃)₂", "note": "F* + AlCl(CH₃)₂ → Cl* + AlF(CH₃)₂. Al goes to a terminal F that isn't bonded to that Sc atom. DFT also followed a path whose top lies 1.20 eV lower. In r²SCAN+rVV10 it is the leaving molecule's desorption (with any later settling of the surface), after the exchange, from the most strongly bound state that a separate search found, into which no path was calculated. Along the path alone it's 2.17 eV. No saddle was found on its path. Its own record lists a doubt.", "r²SCAN+rVV10": 2.61, "HSE06-D3(BJ)": 2.55, "rev-vdW-DF2": 2.25, "RPBE": 1.57, "ωB97M-V": 2.6}, {"member": "AlCl₂(CH₃)", "note": "F* + AlCl₂(CH₃) → Cl* + AlFCl(CH₃). Al goes to a terminal F that isn't bonded to that Sc atom. In r²SCAN+rVV10 it is the leaving molecule's desorption (with any later settling of the surface), after the exchange, from the most strongly bound state that a separate search found, into which no path was calculated. Along the path alone it's 2.81 eV. No saddle was found on its path.", "r²SCAN+rVV10": 3.29, "HSE06-D3(BJ)": 3.13, "rev-vdW-DF2": 2.75, "RPBE": 1.73, "ωB97M-V": 3.25}], "agreement": {"margin": 0.03, "all methods but RPBE": {"on_each_member's_sign": {"agree": 2, "disagree": 0}, "on_each_pair's_order": {"agree": 1, "disagree": 0}}, "all methods": {"on_each_member's_sign": {"agree": 2, "disagree": 0}, "on_each_pair's_order": {"agree": 1, "disagree": 0}}, "HSE06-D3(BJ) against r²SCAN+rVV10": {"on_each_member's_sign": {"agree": 2, "disagree": 0}, "on_each_pair's_order": {"agree": 1, "disagree": 0}, "mean_difference": -0.11, "mean_absolute_difference_as_percent_of_the_mean_size": 3.7, "mean_absolute_difference_in_changes_between_members_as_percent_of_their_mean_size": 14.7}, "rev-vdW-DF2 against r²SCAN+rVV10": {"on_each_member's_sign": {"agree": 2, "disagree": 0}, "on_each_pair's_order": {"agree": 1, "disagree": 0}, "mean_difference": -0.45, "mean_absolute_difference_as_percent_of_the_mean_size": 15.3, "mean_absolute_difference_in_changes_between_members_as_percent_of_their_mean_size": 26.5}, "ωB97M-V against r²SCAN+rVV10": {"on_each_member's_sign": {"agree": 2, "disagree": 0}, "on_each_pair's_order": {"agree": 1, "disagree": 0}, "mean_difference": -0.025, "mean_absolute_difference_as_percent_of_the_mean_size": 0.8, "mean_absolute_difference_in_changes_between_members_as_percent_of_their_mean_size": 4.4}, "RPBE against r²SCAN+rVV10": {"on_each_member's_sign": {"agree": 2, "disagree": 0}, "on_each_pair's_order": {"agree": 1, "disagree": 0}, "mean_difference": -1.3, "mean_absolute_difference_as_percent_of_the_mean_size": 44.1, "mean_absolute_difference_in_changes_between_members_as_percent_of_their_mean_size": 76.5}}}, {"quantity": "the adsorption energy, in eV", "methods_and_checks": ["A model of a step in thermal atomic layer etching. Materials and reagents are varied systematically, so this pair needn't be a known or workable etch. A star marks what is bound to the surface. Each gas is the one written molecule, though some would condense or form dimers, as those of Al and Ga do strongly. Plane-wave PAW DFT on slabs in the DFT code, with no zero-point terms. A learned potential proposed the structures, r²SCAN+rVV10 converged them, and any other method is a single point on those. This sort missed our check against the temperatures at which chlorosilanes begin to exchange Cl for F on fluoride powders, which tests only an order. Over 14 cases, the path's highest point over the free reagent in r²SCAN+rVV10 put 16 of 22 like pairs (73%) in the measured order, where the mark was 75% and chance gives 50%. No other reagent or sort of surface was tested. Si(CH₃)₄, which doesn't react, lay above SiCl₄ on 5 of the 5 fluorides that have both values, where the mark was 5 of 6. No single step's measured barrier was found. RPBE has no dispersion term, so can put a state that dispersion binds, as it does a large adsorbed molecule, far too high. The methods' agreement is therefore also counted without it. A search with twice the effort and another seed led DFT to a highest saddle or a product over 0.1 eV lower in 8 of 28 repeated cases (by up to 1.19 eV), and to another sort of outcome in 3. On bare oxides alone, it found a lower one in 4 of 7. "], "members": [{"member": "AlCl(CH₃)₂", "note": "F* + AlCl(CH₃)₂ → Cl* + AlF(CH₃)₂. The gas is bound as an adduct, by its Al to the surface's F. Its own record lists a doubt.", "r²SCAN+rVV10": -2.35, "HSE06-D3(BJ)": -2.23, "rev-vdW-DF2": -1.92, "RPBE": -0.89, "ωB97M-V": -2.32}, {"member": "AlCl₂(CH₃)", "note": "F* + AlCl₂(CH₃) → Cl* + AlFCl(CH₃). The gas is bound as an adduct, by its Al to the surface's F.", "r²SCAN+rVV10": -3.01, "HSE06-D3(BJ)": -2.83, "rev-vdW-DF2": -2.47, "RPBE": -1.26, "ωB97M-V": -3.03}], "agreement": {"margin": 0.03, "all methods but RPBE": {"on_each_member's_sign": {"agree": 2, "disagree": 0}, "on_each_pair's_order": {"agree": 1, "disagree": 0}}, "all methods": {"on_each_member's_sign": {"agree": 2, "disagree": 0}, "on_each_pair's_order": {"agree": 1, "disagree": 0}}, "HSE06-D3(BJ) against r²SCAN+rVV10": {"on_each_member's_sign": {"agree": 2, "disagree": 0}, "on_each_pair's_order": {"agree": 1, "disagree": 0}, "mean_difference": 0.15, "mean_absolute_difference_as_percent_of_the_mean_size": 5.6, "mean_absolute_difference_in_changes_between_members_as_percent_of_their_mean_size": 9.1}, "rev-vdW-DF2 against r²SCAN+rVV10": {"on_each_member's_sign": {"agree": 2, "disagree": 0}, "on_each_pair's_order": {"agree": 1, "disagree": 0}, "mean_difference": 0.485, "mean_absolute_difference_as_percent_of_the_mean_size": 18.1, "mean_absolute_difference_in_changes_between_members_as_percent_of_their_mean_size": 16.7}, "ωB97M-V against r²SCAN+rVV10": {"on_each_member's_sign": {"agree": 2, "disagree": 0}, "on_each_pair's_order": {"agree": 1, "disagree": 0}, "mean_difference": 0.005, "mean_absolute_difference_as_percent_of_the_mean_size": 0.9, "mean_absolute_difference_in_changes_between_members_as_percent_of_their_mean_size": 7.6}, "RPBE against r²SCAN+rVV10": {"on_each_member's_sign": {"agree": 2, "disagree": 0}, "on_each_pair's_order": {"agree": 1, "disagree": 0}, "mean_difference": 1.6, "mean_absolute_difference_as_percent_of_the_mean_size": 59.9, "mean_absolute_difference_in_changes_between_members_as_percent_of_their_mean_size": 43.9}}}, {"quantity": "the reaction energy, in eV", "methods_and_checks": ["A model of a step in thermal atomic layer etching. Materials and reagents are varied systematically, so this pair needn't be a known or workable etch. A star marks what is bound to the surface. Each gas is the one written molecule, though some would condense or form dimers, as those of Al and Ga do strongly. Plane-wave PAW DFT on slabs in the DFT code, with no zero-point terms. A learned potential proposed the structures, r²SCAN+rVV10 converged them, and any other method is a single point on those. This sort missed our check against the temperatures at which chlorosilanes begin to exchange Cl for F on fluoride powders, which tests only an order. Over 14 cases, the path's highest point over the free reagent in r²SCAN+rVV10 put 16 of 22 like pairs (73%) in the measured order, where the mark was 75% and chance gives 50%. No other reagent or sort of surface was tested. Si(CH₃)₄, which doesn't react, lay above SiCl₄ on 5 of the 5 fluorides that have both values, where the mark was 5 of 6. No single step's measured barrier was found. RPBE has no dispersion term, so can put a state that dispersion binds, as it does a large adsorbed molecule, far too high. The methods' agreement is therefore also counted without it. A search with twice the effort and another seed led DFT to a highest saddle or a product over 0.1 eV lower in 8 of 28 repeated cases (by up to 1.19 eV), and to another sort of outcome in 3. On bare oxides alone, it found a lower one in 4 of 7. "], "members": [{"member": "AlCl(CH₃)₂", "note": "F* + AlCl(CH₃)₂ → Cl* + AlF(CH₃)₂. Its own record lists a doubt.", "r²SCAN+rVV10": -0.18, "HSE06-D3(BJ)": -0.1, "rev-vdW-DF2": -0.11, "RPBE": 0.12, "ωB97M-V": -0.23}, {"member": "AlCl₂(CH₃)", "note": "F* + AlCl₂(CH₃) → Cl* + AlFCl(CH₃).", "r²SCAN+rVV10": -0.2, "HSE06-D3(BJ)": -0.12, "rev-vdW-DF2": -0.13, "RPBE": 0.1, "ωB97M-V": -0.25}], "agreement": {"margin": 0.03, "all methods but RPBE": {"on_each_member's_sign": {"agree": 2, "disagree": 0}, "on_each_pair's_order": {"agree": 0, "disagree": 0, "too_close_to_tell": 1}}, "all methods": {"on_each_member's_sign": {"agree": 0, "disagree": 2}, "on_each_pair's_order": {"agree": 0, "disagree": 0, "too_close_to_tell": 1}}, "HSE06-D3(BJ) against r²SCAN+rVV10": {"on_each_member's_sign": {"agree": 2, "disagree": 0}, "on_each_pair's_order": {"agree": 0, "disagree": 0, "too_close_to_tell": 1}, "mean_difference": 0.08, "mean_absolute_difference_as_percent_of_the_mean_size": 42.1, "mean_absolute_difference_in_changes_between_members_as_percent_of_their_mean_size": null}, "rev-vdW-DF2 against r²SCAN+rVV10": {"on_each_member's_sign": {"agree": 2, "disagree": 0}, "on_each_pair's_order": {"agree": 0, "disagree": 0, "too_close_to_tell": 1}, "mean_difference": 0.07, "mean_absolute_difference_as_percent_of_the_mean_size": 36.8, "mean_absolute_difference_in_changes_between_members_as_percent_of_their_mean_size": null}, "ωB97M-V against r²SCAN+rVV10": {"on_each_member's_sign": {"agree": 2, "disagree": 0}, "on_each_pair's_order": {"agree": 0, "disagree": 0, "too_close_to_tell": 1}, "mean_difference": -0.05, "mean_absolute_difference_as_percent_of_the_mean_size": 26.3, "mean_absolute_difference_in_changes_between_members_as_percent_of_their_mean_size": null}, "RPBE against r²SCAN+rVV10": {"on_each_member's_sign": {"agree": 0, "disagree": 2}, "on_each_pair's_order": {"agree": 0, "disagree": 0, "too_close_to_tell": 1}, "mean_difference": 0.3, "mean_absolute_difference_as_percent_of_the_mean_size": 157.9, "mean_absolute_difference_in_changes_between_members_as_percent_of_their_mean_size": null}}}]}